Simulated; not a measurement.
{"formula": "SrWMnP2", "space_group": "I-4m2", "property": "plasma frequency and Fermi velocity", "method": {"name": "r²SCAN", "program": "The DFT code and BoltzTraP2 26.3.1", "known_error": "In our tests on 28 metals, its plasma frequencies missed the measured ones by 13% in the median and were mostly too high, most of all in the magnets Fe and FeSn, at 1.7 and 2.6 times the measured."}, "notes": ["BoltzTraP2 interpolated the bands from 210 irreducible k-points. The sums over the Fermi surface are at 300 K, without spin–orbit coupling. The plasma frequency is Drude's, unscreened. All electrons are taken to have one mean free path λ, which isn't calculated. Correlations that make electrons heavier are left out.", "These are the figures of the magnetic order that is given, and can change much with that order.", "The remaining notes are on the crystal's structure and ground state.", "r²SCAN can give a metal moments that are too large, or that the real one lacks, and can choose the wrong order."], "values": {"plasma_frequency_eV": 3.15, "rms_fermi_velocity_1e5_m_per_s": 3.68, "resistivity_times_mean_free_path_1e-16_ohm_m2": 19.5, "lowest_plasma_frequency_eV": 2.11, "highest_plasma_frequency_eV": 3.56, "resistivity_times_mean_free_path_along_best_axis_1e-16_ohm_m2": 16.1, "resistivity_times_mean_free_path_along_worst_axis_1e-16_ohm_m2": 34.0, "spin_polarisation_of_current_percent": -38}, "structure": {"cell": {"a": 3.915, "c": 12.518}, "sites": [["Sr", "2a", 0, 0, 0], ["W", "2c", 0, 0.5, 0.25], ["Mn", "2d", 0, 0.5, 0.75], ["P", "4e", 0, 0, 0.3614]], "relaxed_in": "r²SCAN", "starting_structure": "a calculated one from the Alexandria database"}, "ground_state": {"method": "r²SCAN", "program": "dft", "energy_above_hull_meV_per_atom": 119, "magnetic_order": "ferromagnetic"}, "notes_on_the_results": {"notes": ["The plasma frequency is 3.56 eV in the ab plane and 2.11 along c, with a root mean square of 3.15.", "The resistivity times λ is 16.1 × 10⁻¹⁶ Ω m² in the ab plane and 34.0 along c, with a harmonic mean of 19.5.", "The mean plasma frequency is 1.75 eV for the majority spin and 2.62 eV for the minority spin, which add in squares. In these sums the two spins have 0.24 and 0.29 states per eV and atom, with root-mean-square velocities of 3.03 and 4.14 × 10⁵ m/s. With one relaxation time, the current's spin polarisation is 38%, in favour of the minority spin."]}, "run_times": {"this_property": ["r²SCAN single point with band energies (5 atoms, 1,024 k-points, bands at 87 k-points, spin-polarised): 32 s on 4 vCPUs (AMD EPYC).", "r²SCAN single point with band energies, 2 runs (5 atoms, 1,024 k-points, spin-polarised): 15 s (bands at 210 k-points) and 16 s (bands at 320 k-points) on 16 vCPUs (AMD EPYC).", "BoltzTraP2, band interpolation and Boltzmann transport, 2 runs (5 atoms, 7 bands): 7 s (87 irreducible k-points) and 8 s (210 irreducible k-points) on 4 vCPUs (AMD EPYC).", "Together these used 11 vCPU-minutes."]}}